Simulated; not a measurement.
{"title": "SbH₃(g) → SbH₂* + H*, at the two atoms of one dimer (bare Si and bare Si) on otherwise H-covered Si(001)-2×1", "sort": "dissociative adsorption", "process": "epitaxy on Si from the vapour, or its doping, pretreatment or contamination", "equation": "SbH₃(g) → SbH₂* + H*", "surface": "H-covered Si(001)-2×1: rows of dimers, eight to a cell. Each dangling bond bears H, except at the reacting site. The site is the two atoms of one dimer (Si and Si), which are bare. What it costs to uncover a site isn't counted. In the equation, * marks a group on the surface.", "molecules": ["stibine"], "series": [{"series": "dissociative adsorption, as the reaction changes (crystal: Si; face: (001)-2×1; cover of the other sites: H; at the two atoms of one dimer (bare Si and bare Si))", "what_changes": "the reaction", "here": "SbH₃(g) → SbH₂* + H*"}, {"series": "dissociative adsorption, as the cover of the other sites changes (reaction: SbH₃(g) → SbH₂* + H*; crystal: Si; face: (001)-2×1; at the two atoms of one dimer (bare Si and bare Si))", "what_changes": "the cover of the other sites", "here": "H"}, {"series": "dissociative adsorption, as the crystal changes (reaction: SbH₃(g) → SbH₂* + H*; face: (001)-2×1; cover of the other sites: H; site: the two atoms of one dimer)", "what_changes": "the crystal", "here": "Si, at the two atoms of one dimer (bare Si and bare Si)"}, {"series": "dissociative adsorption, as the face changes (reaction: SbH₃(g) → SbH₂* + H*; crystal: Si; cover of the other sites: H)", "what_changes": "the face", "here": "(001)-2×1, at the two atoms of one dimer (bare Si and bare Si)"}, {"series": "dissociative adsorption, as the site changes (reaction: SbH₃(g) → SbH₂* + H*; crystal: Si; face: (001)-2×1; cover of the other sites: H)", "what_changes": "the site", "here": "at the two atoms of one dimer (bare Si and bare Si)"}, {"series": "dissociative adsorption, as the site's atoms change (reaction: SbH₃(g) → SbH₂* + H*; crystal: Si; face: (001)-2×1; cover of the other sites: H; site: the two atoms of one dimer)", "what_changes": "the site's atoms", "here": "at the two atoms of one dimer (bare Si and bare Si)"}], "method": {"slab": "The slab has 7 atomic layers, and was built at the bulk's r²SCAN+rVV10 lattice constants. Its lowest two layers are held, as is the underside's ending of H. The top's reconstruction and cover were chosen, and weren't tested against others. For this record DFT relaxed all but the 64 held atoms of the slab's 158 (Si₁₁₂H₄₆), in a periodic cell of 15.37 by 15.37 Å at 90° (2.36 nm²) that is 25 Å high.", "dft": "Plane-wave PAW DFT in our DFT code, with a cutoff of 510 eV (around which the plane waves fade out), the single k-point (0.25, 0.25), Gaussian smearing of 0.02 eV and a dipole correction. Each gas is one molecule in a box, at the same cutoff. Structures were converged on r²SCAN+rVV10's own forces, to 0.03 eV/Å unless a doubt says otherwise, by our optimiser, in which a learned potential only chooses the next point. Each energy is then a single point with a search for lower electronic states, magnetic ones included. The values in HSE06-D3(BJ), rev-vdW-DF2 and RPBE are such single points on r²SCAN+rVV10's structures, and not those methods' own minima or saddles. RPBE has no dispersion term, so can put a state that dispersion binds, as it does a large adsorbed molecule, far too high.", "search": "Paths were searched with the potential PET-MAD (PET-MAD-S 1.6, learned from r²SCAN without spin), with D3(BJ) added. From 2 choices of reacting atoms it relaxed 101 poses with the bonds half made, tried to climb from 9 of them to saddles, and drove the bonds from 10 other starts, and found 11 paths, repeats included. 5 of the lowest paths were then tried in DFT. Each saddle has a negative curvature in DFT, and was followed down on both sides. A lower path, or another reaction altogether, may exist. Any barrier between the gas and the path's start wasn't searched for in DFT.", "clusters": "A value “on a cluster” is the slab's in HSE06-D3(BJ), plus the named method's less HSE06-D3(BJ)'s on H15SbSi9, which is cut from each structure around the reacting atoms, with H on its 12 cut bonds. A gas is its own cluster. Those runs are our DFT code's, all-electron and scalar-relativistic, with the functionals in x2c-TZVPPall with added diffuse functions, and with no counterpoise correction. CCSD(T) is on restricted Hartree–Fock orbitals, with a frozen core and frozen natural orbitals, in x2c-TZVPPall, and MP2 adds the step to x2c-QZVPPall with diffuse functions, without extrapolating. Whatever the cluster leaves out, such as most of a molecule's binding by dispersion, stays the hybrid's. As a test of the cut, the change from r²SCAN+rVV10 to HSE06-D3(BJ) in the barrier differs by 0.03 eV between cluster and slab, or 6% of that value.", "zero_point_terms": "They are harmonic, from the vibrations of 10 atoms at and around the reacting bonds, with all the others held. Each is for r²SCAN+rVV10's own states, and needn't suit a method whose value is between others.", "warnings": "The optimiser's points go through the program's interface for dynamics, which can warn of a trajectory's energy whenever the search jumps to an unrelated structure. A real change of electronic state at a given structure shows against its single point, and is then listed as a doubt."}, "known_errors": ["This sort of step missed our check against measurements. Against 3 measured activation energies of hydrides' and HCl's sticking on Si(001) and Ge(001), with zero-point terms added and the lowest of our mechanisms for each, r²SCAN+rVV10 was off by 0.33 eV on average (98% of their mean size), and too low in each. On the same structures the error was 0.26 eV (77%) in HSE06-D3(BJ), 0.21 eV (62%) in rev-vdW-DF2, 0.19 eV (57%) in RPBE. An apparent activation energy of sticking is only a rough measure of the saddle's energy from the gas.", "In 94 random steps of this kind, a second search with two to four times the tries found a path more than 0.1 eV lower, or one with no barrier, in 6, where barriers averaged 1.0 eV. Six slower ones hadn't ended, and neither search can find a mechanism that wasn't among its routes.", "On our structures, mostly of non-metals, VASP's single points repeated 133 of r²SCAN+rVV10's barriers to 0.008 eV on average (1% of their mean size), and 159 reaction energies to 0.012 eV (1%). A finer k-mesh moved such values by under 0.01 eV on average (under 1%), and by 0.17 eV at most.", "Energies are electronic ones, extrapolated to no smearing, with no zero-point, thermal or entropy terms and no spin–orbit coupling. They hold for this slab and coverage, and the slab's size wasn't varied for this case."], "reacting_bonds": {"site_and_mechanism": "SbH₂ goes to a surface Si atom and H to the other", "bonds_to_form": ["Sb159–Si11", "H160–Si12"], "bonds_to_break": ["Sb159–H160"]}, "outcome": "One saddle was found on the path.", "values": [{"quantity": "barrier"}, {"quantity": "saddle's energy from the gas"}, {"quantity": "reverse barrier"}, {"quantity": "adsorption energy", "definition": "The energy of the adsorbed complex less that of the reactants apart. It's negative where the gas binds, before it reacts. Only places near the reacting sites were searched.", "eV": {"r²SCAN+rVV10": -0.76, "CCSD(T) on a cluster": -0.79, "HSE06-D3(BJ)": -1.0, "rev-vdW-DF2": -0.66, "RPBE": -0.26, "ωB97M-V on a cluster": -0.88}, "agreement": "The slab's 3 methods with dispersion agree on the sign, and span 0.34 eV, or 45% of r²SCAN+rVV10's value. RPBE, without dispersion, has the same sign as r²SCAN+rVV10.", "zero_point_term_to_add_eV": {"r²SCAN+rVV10": 0.06}}, {"quantity": "reaction energy", "definition": "The energy of the path's end less that of the reactants apart. It's negative where the step releases energy. The product is the minimum in which this path ends, and may not be the lowest.", "eV": {"r²SCAN+rVV10": -2.78, "CCSD(T) on a cluster": -2.83, "HSE06-D3(BJ)": -2.91, "rev-vdW-DF2": -2.54, "RPBE": -2.13, "ωB97M-V on a cluster": -2.87}, "agreement": "The slab's 3 methods with dispersion agree on the sign, and span 0.37 eV, or 13% of r²SCAN+rVV10's value. RPBE, without dispersion, has the same sign as r²SCAN+rVV10.", "zero_point_term_to_add_eV": {"r²SCAN+rVV10": 0.08}}], "notes": ["Where two minima follow each other on the path, the saddle between them wasn't located. They can differ in conformation or in bonding.", "DFT's first path began at -0.48 eV from the reactants apart in r²SCAN+rVV10, had no saddle, and left the barrier unknown. It then tried the proposed paths that have saddles. This record gives the second path. The first's last energy is -2.77 eV.", "HSE06-D3(BJ)'s values, and those on a cluster that build on them, are less sure, since the program warned of the surface before the step (dispersion reference change)."], "states": {"about": "All of these are r²SCAN+rVV10's, unless a key names another method. An atom's number is its place in the cell, and a bonded neighbour is any atom within about 1.3 times the sum of the covalent radii, which at a saddle can be a mere contact. Energies count from the surface before the step, with any arriving gas far away. An imaginary wavenumber is from DFT's curvature along a direction that the optimiser's model gave, so its size is a lower limit. Stiff vibrations are the harmonic ones above 1300 cm⁻¹, of the atoms around the reacting bonds alone. Bader's charges are left out where their basins were doubtful, and on a slab with covalent bonds between like atoms, where their signs can mislead. Löwdin's are on another scale, and are too positive by the electrons that their orbitals miss, as their mean shows. A slab's gap and edges are those of the whole thin slab at its k-points, surface states and underside included, so they aren't the material's own. Those points omit Γ, so they can overstate even the slab's gap, and serve only to compare states. Where a molecule has no bound empty level, its LUMO is a state of its box. The dipole is the whole cell's, and is positive where its positive end is on top.", "in_order": [{"state": "the surface before the step", "is": "a minimum", "bonded_neighbours_Å": {"Si11": "Si12 2.30, Si23 2.38, Si27 2.38", "Si12": "Si11 2.30, Si28 2.33, Si24 2.33"}, "loewdin_charges_e": {"Si11": -0.14, "Si12": 0.22, "mean of all atoms": 0.04}, "gap_eV": {"r²SCAN+rVV10": 1.17, "HSE06-D3(BJ)": 1.56}, "band_edges_from_the_vacuum_eV": {"r²SCAN+rVV10": {"highest_filled": -5.15, "lowest_empty": -3.97}, "HSE06-D3(BJ)": {"highest_filled": -5.33, "lowest_empty": -3.77}}, "dipole_e_Å": 0.14}, {"state": "the arriving gas", "is": "a molecule of SbH₃", "lengths_Å": {"Sb159–H160": 1.71}, "stiff_vibrations_per_cm": [1952, 1958, 1958], "bonded_neighbours_Å": {"Sb159": "H162 1.71, H161 1.71, H160 1.71", "H160": "Sb159 1.71"}, "loewdin_charges_e": {"Sb159": 0.31, "H160": -0.06, "mean of all atoms": 0.04}, "homo_lumo_gap_eV": {"r²SCAN+rVV10": 6.06, "HSE06-D3(BJ)": 6.45}}, {"state": "the adsorbed complex", "is": "a minimum off the path, the lowest that was found with the gas whole, which may lie at another site", "energy_eV": -0.76, "lengths_Å": {"Sb159–H160": 1.69, "Sb159–Si12": 2.63, "Sb159–Si11": 3.79}, "stiff_vibrations_per_cm": [1960, 2020, 2033], "bonded_neighbours_Å": {"Si11": "Si23 2.39, Si27 2.39, Si12 2.40", "Si12": "Si28 2.35, Si24 2.36, Si11 2.40, Sb159 2.63", "Sb159": "H161 1.69, H160 1.69, H162 1.70, Si12 2.63", "H160": "Sb159 1.69"}, "loewdin_charges_e": {"Si11": -0.24, "Si12": 0.09, "Sb159": 0.7, "H160": -0.02, "mean of all atoms": 0.04}, "gap_eV": {"r²SCAN+rVV10": 1.62, "HSE06-D3(BJ)": 2.03}, "dipole_e_Å": 0.63, "other_bonds_since_the_reactants": "Si12–Sb159 formed"}, {"state": "the path's start", "is": "a minimum", "energy_eV": -0.48, "lengths_Å": {"Sb159–Si11": 3.49, "H160–Si12": 3.34, "Sb159–H160": 1.79}, "other_bonds_since_the_reactants": "Si11–H160 formed"}, {"state": "intermediate 1", "is": "a minimum", "energy_eV": -0.49, "lengths_Å": {"Sb159–Si11": 3.21, "H160–Si12": 3.1, "Sb159–H160": 1.83}, "other_bonds_since_the_reactants": "Si11–H160 formed"}, {"state": "the saddle", "is": "a saddle", "energy_eV": -0.35, "lengths_Å": {"Sb159–Si11": 2.78, "H160–Si12": 2.34, "Sb159–H160": 2.08}, "angles_deg": {"H160–Sb159–Si11": 35, "Sb159–H160–Si12": 171}, "imaginary_wavenumber_per_cm": 444, "stiff_vibrations_per_cm": [1549, 1925, 1936], "bonded_neighbours_Å": {"Si11": "H160 1.62, Si23 2.35, Si27 2.35, Si12 2.47, Sb159 2.78", "Si12": "Si28 2.40, Si24 2.40, Si11 2.47", "Sb159": "H162 1.71, H161 1.71, H160 2.08, Si11 2.78", "H160": "Si11 1.62, Sb159 2.08"}, "loewdin_charges_e": {"Si11": 0.16, "Si12": -0.18, "Sb159": 0.41, "H160": 0.05, "mean of all atoms": 0.04}, "gap_eV": {"r²SCAN+rVV10": 1.64, "HSE06-D3(BJ)": 2.05}, "dipole_e_Å": 0.35}, {"state": "the path's end", "is": "a minimum", "energy_eV": -2.78, "lengths_Å": {"Sb159–Si11": 2.59, "H160–Si12": 1.49, "Sb159–H160": 4.1}, "stiff_vibrations_per_cm": [1926, 1931, 2157], "bonded_neighbours_Å": {"Si11": "Si23 2.36, Si27 2.36, Si12 2.41, Sb159 2.59", "Si12": "H160 1.49, Si24 2.36, Si28 2.36, Si11 2.41", "Sb159": "H161 1.71, H162 1.71, Si11 2.59", "H160": "Si12 1.49"}, "loewdin_charges_e": {"Si11": 0.02, "Si12": 0.16, "Sb159": 0.24, "H160": -0.04, "mean of all atoms": 0.04}, "gap_eV": {"r²SCAN+rVV10": 1.97, "HSE06-D3(BJ)": 2.43}, "dipole_e_Å": 0.23}]}, "structures": {"about": "Positions in Å of the reacting groups and the atoms that hold them, with the vacuum along +z. The slab is periodic in its plane, so two bonded atoms may be printed a cell apart. The minima and saddles are r²SCAN+rVV10's.", "the path's start": "Si11 8.71 7.68 14.67; Si12 10.99 7.69 15.27; Si23 7.81 5.73 13.73; Si24 11.41 5.84 13.81; Si27 7.81 9.64 13.74; Si28 11.41 9.54 13.81; Sb159 6.83 8.04 17.59; H160 7.80 7.40 16.24; H161 8.07 9.16 17.94; H162 6.08 9.16 16.55", "the saddle": "Si11 8.63 7.69 14.72; Si12 11.03 7.69 15.27; Si23 7.82 5.71 13.73; Si24 11.40 5.83 13.80; Si27 7.82 9.66 13.73; Si28 11.40 9.54 13.80; Sb159 6.95 7.68 16.94; H160 8.94 7.69 16.31; H161 7.71 6.48 17.91; H162 7.66 8.94 17.86", "the path's end": "Si11 8.40 7.69 14.99; Si12 10.81 7.69 14.98; Si23 7.80 5.77 13.76; Si24 11.42 5.76 13.77; Si27 7.80 9.61 13.76; Si28 11.42 9.61 13.77; Sb159 7.36 7.69 17.36; H160 11.33 7.69 16.38; H161 8.44 6.47 17.88; H162 8.43 8.92 17.88"}, "run_times": ["relaxations with the learned potential PET-MAD and D3(BJ) (158 atoms): 36 s on 8 vCPUs (Intel Xeon).", "search for the step's paths with the learned potential PET-MAD and D3(BJ) (162 atoms): 1,818 s on 16 vCPUs (Intel Xeon).", "r²SCAN+rVV10 relaxation in our DFT code, with the learned potential PET-MAD choosing the steps, 3 runs (158 to 162 atoms): 59 to 89 s each on 16 vCPUs (AMD EPYC).", "r²SCAN+rVV10 single point in our DFT code, with a search for lower electronic states, 9 runs (158 to 162 atoms): 104 to 203 s each on 16 vCPUs (AMD EPYC).", "r²SCAN+rVV10 relaxation of a molecule in our DFT code, with the learned potential PET-MAD choosing the steps (4 atoms): 17 s on 8 vCPUs (AMD EPYC).", "r²SCAN+rVV10 single point of a molecule in our DFT code, with a search for lower electronic states (4 atoms): 16 s on 8 vCPUs (AMD EPYC).", "r²SCAN+rVV10 search for saddles and their ends in our DFT code, with the learned potential PET-MAD choosing the steps, 2 runs (162 atoms): 3,558 to 5,091 s each on 16 vCPUs (AMD EPYC).", "rev-vdW-DF2 single point of a molecule in our DFT code, with a search for lower electronic states (4 atoms): 13 s on 8 vCPUs (AMD EPYC).", "RPBE single point of a molecule in our DFT code, with a search for lower electronic states (4 atoms): 8 s on 8 vCPUs (AMD EPYC).", "HSE06-D3(BJ) single point of a molecule in our DFT code, with a search for lower electronic states (4 atoms): 15 s on 8 vCPUs (AMD EPYC).", "rev-vdW-DF2 single point in our DFT code, with a search for lower electronic states (158 atoms): 59 s on 16 vCPUs (AMD EPYC).", "RPBE single point in our DFT code, with a search for lower electronic states (158 atoms): 40 s on 16 vCPUs (AMD EPYC).", "HSE06-D3(BJ) single point in our DFT code, with a search for lower electronic states (158 atoms): 22 s on one H200.", "rev-vdW-DF2 single points on 2 structures in our DFT code, with a search for lower electronic states (162 atoms): 222 s on 16 vCPUs (AMD EPYC).", "RPBE single points on 2 structures in our DFT code, with a search for lower electronic states (162 atoms): 195 s on 16 vCPUs (AMD EPYC).", "HSE06-D3(BJ) single points on 2 structures in our DFT code, with a search for lower electronic states (162 atoms): 49 s on one H200.", "r²SCAN+rVV10 force constants by finite differences in our DFT code, 5 runs (158 to 162 atoms): 404 to 1,060 s each on 16 vCPUs (AMD EPYC).", "r²SCAN+rVV10 force constants by finite differences in our DFT code (4 atoms): 52 s on 8 vCPUs (AMD EPYC).", "rev-vdW-DF2 single points on 3 structures in our DFT code, with a search for lower electronic states (162 atoms): 293 s on 16 vCPUs (AMD EPYC).", "RPBE single points on 3 structures in our DFT code, with a search for lower electronic states (162 atoms): 208 s on 16 vCPUs (AMD EPYC).", "HSE06-D3(BJ) single points on 3 structures in our DFT code, with a search for lower electronic states (162 atoms): 71 s on one H200.", "single points of a molecule or a capped cluster in HSE06-D3(BJ), ωB97M-V, r²SCAN+rVV10, in a triple-zeta basis, in our DFT code, 5 runs (4 to 25 atoms): 6 to 73 s each on 8 vCPUs (AMD EPYC, Intel Xeon).", "CCSD(T) of a molecule or a capped cluster in a triple-zeta basis, with MP2 in a quadruple-zeta one, in our DFT code, 4 runs (21 to 25 atoms): 63 to 195 s each on 32 vCPUs (AMD EPYC).", "CCSD(T) of a molecule or a capped cluster in a triple-zeta basis, with MP2 in a quadruple-zeta one, in our DFT code (4 atoms): 7 s on 8 vCPUs (AMD EPYC)."]}